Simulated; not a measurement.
{"material": "amorphous SiO₂/largely crystalline HfO₂ with an oxide layer of Al, at 3.6×10¹⁴ cations/cm²", "family": "thinner and thicker dipole layers between amorphous silica and largely crystalline hafnia", "design": {"dopant": "Al", "codopant": null, "share": 50, "cations": 4}, "added_cations_1e14_per_cm2": {"Al": 3.63}, "method": "Learned potentials made this structure. NEP89 quenched the two films, and PET-MAD relaxed them, and then, with every mass set to 25 u, melted the middle of the stack at 5000 K, held it at 3200 K for 4.5 ps, cooled it to 1400 K in 9 ps and then to 100 K, and relaxed it. r²SCAN at 500 eV (PAW, Γ point, dipole correction) then relaxed it for up to 12 steps, towards 0.12 eV/Å. Atoms tagged 0 stayed where the potentials put them, and those tagged 2 moved as one body. The undoped stacks' and crystalline oxides' values were calculated beforehand in the DFT code, with the same PAW files. A threshold shift is the vacuum step of a blank, which is the same stack with a layer of HfO₂, less this stack's. The blank's layer has as many cations as this one. What HSE06 adds to the blank is taken from a blank with eight. No cell was tested for whether bonds still join the silica to the hafnia.", "check_against_measurements": "At this dose the method failed its check. With La, Al and Y, mean shifts from the blank were 0.165 V off, where predicting no shift gives 0.166, though the three came out in the measured order. From the stack with no layer, which wasn't the check's zero, they were 0.05 V off. The measured values were interpolated or scaled from other doses, and the other elements and quantities are unchecked at this one. Measured with Al alone, in other stacks: +40 mV for each 10¹⁴/cm² (Suarez-Segovia et al., IEEE Electron Device Letters), and +0.12 V for 0.56 nm of its oxide (Zheng et al., IEEE Transactions on Electron Devices, 2022).", "limits": "There is no silicon channel, gate metal or fixed charge, and the layer was put at the interface by hand. The potentials have no explicit long-range electrostatics. PET-MAD's energies favour large dipoles more than r²SCAN's do, so it probably exaggerates differences between layers. The slab's free faces can set its gap. The melt's height is fixed by an assumed volume for each oxide, which the added thickness mostly repeats.", "note": "This is one small glass. Its step scatters from glass to glass by 0.6 to 1.2 V, depending on the layer, so only the mean of many is a prediction. A state's shares are as the DFT code divides it among the atoms, and another division would give other shares.", "zero_of_the_shifts": "The blank only adds HfO₂ to HfO₂, which should shift nothing, yet its vacuum step lies 0.21 ± 0.05 V from that of the stack with no layer, for an unknown cause. So the zero of these shifts is unsure by about that much, and those from the blank were mostly more negative than the measured ones.", "threshold_shift_of_all_cells_V": {"mean": 0.254, "standard_error": 0.081, "cells": 128, "mean_from_the_stack_with_no_layer": 0.468}, "r2SCAN": {"vacuum_step_hafnia_less_silica_eV": -1.238, "slab_gap_eV": 4.312, "highest_filled_state_shares": {"O": 0.93, "Si": 0.0, "Hf": 0.06, "Al": 0.0}, "lowest_empty_state_shares": {"O": 0.39, "Si": 0.0, "Hf": 0.61, "Al": 0.0}, "threshold_shift_V": -0.358, "largest_force_left_eV_per_angstrom": 0.104, "dopants": {"Al": {"effective_coordination_number": 4.19, "oxygen_bond_angstrom": 1.795, "share_of_its_oxygens_on_Si": 0.69, "share_of_its_oxygens_on_Hf": 0.5}}, "Si_O_Si_bridges": 39, "oxygens_on_one_Si": 18, "O_O_bonds": 0}, "structure_from_the_learned_potentials": {"cell_angstrom": [10.5, 10.5, 27.0], "elements": "O O Si O O O O O O Si Si O Si Si Si O O O Si O O O Si O O O Si Si O O Si O O O Si O Si O O Si O O O O O Si O Si O Si Si O O Si Si Si O O O O O Si O O O O Si Si O O O O Hf O O Hf Hf O O Hf O O O Hf O O O O O O O O O Hf O O O Hf Hf O O Hf O Hf O O Hf O Hf O Hf O O O Hf O Hf Hf O O O O O Hf Hf O Hf Hf Hf Hf O O O O O O Hf O O O O Hf O O O O Al Al O Al O O O Al", "tags": "0111101110000010111110111110000101101110001000100110001101101110110101012112212111112221121122221122211112222121211112222211211211111122112222221111111111", "positions_angstrom": [[4.499, 5.243, 7.989], [2.052, 2.668, 9.584], [5.661, 3.485, 17.246], [6.454, 7.156, 12.315], [4.49, 8.531, 11.868], [5.368, 9.921, 7.819], [9.233, 5.041, 18.11], [8.914, 0.282, 10.25], [0.144, 6.816, 9.788], [0.792, 3.009, 8.64], [7.914, 2.068, 6.365], [8.447, 5.785, 8.499], [2.76, 0.124, 5.625], [0.438, 2.083, 5.855], [9.026, 6.503, 9.819], [2.792, 8.955, 5.212], [5.607, 6.83, 15.104], [8.387, 8.044, 9.932], [0.715, 7.518, 11.164], [8.815, 5.523, 11.066], [10.473, 8.974, 11.279], [0.823, 3.657, 5.47], [4.949, 6.94, 11.809], [6.054, 1.314, 9.823], [8.037, 9.304, 12.197], [7.964, 2.694, 11.037], [9.245, 1.479, 13.958], [3.788, 9.513, 8.013], [1.086, 4.467, 7.921], [6.609, 2.054, 5.36], [2.963, 7.455, 6.042], [5.102, 6.433, 10.293], [4.731, 3.863, 5.735], [3.28, 2.662, 11.914], [4.68, 5.044, 9.56], [4.02, 1.155, 5.207], [2.335, 3.546, 10.93], [2.255, 7.911, 10.926], [6.539, 4.714, 13.973], [8.201, 5.135, 7.042], [9.337, 1.757, 5.612], [6.716, 5.608, 6.473], [9.844, 1.51, 12.396], [8.079, 3.522, 7.07], [2.84, 0.066, 7.244], [6.01, 0.874, 8.235], [5.893, 3.946, 9.628], [5.057, 2.26, 5.893], [9.622, 5.495, 6.272], [9.316, 1.752, 10.832], [6.382, 2.737, 10.558], [3.342, 8.028, 7.52], [1.396, 0.926, 5.165], [5.08, 5.308, 6.46], [3.182, 9.206, 11.101], [6.986, 6.109, 14.713], [7.493, 1.018, 7.556], [2.868, 10.246, 12.312], [7.148, 3.218, 16.655], [1.676, 6.366, 6.059], [3.335, 4.699, 10.345], [7.194, 8.326, 13.14], [10.047, 2.613, 9.66], [4.261, 6.503, 5.662], [3.524, 9.735, 9.619], [0.457, 6.619, 12.451], [0.707, 5.04, 6.409], [8.947, 9.267, 10.857], [0.707, 1.94, 7.437], [9.925, 2.363, 15.12], [5.08, 1.998, 7.506], [5.05, 1.233, 13.881], [9.154, 4.731, 20.296], [6.17, 9.437, 13.863], [5.922, 3.218, 12.054], [3.902, 2.144, 21.402], [7.402, 2.145, 21.404], [7.836, 5.667, 16.056], [5.651, 6.093, 21.777], [4.089, 9.905, 13.865], [2.291, 7.621, 17.763], [5.554, 7.481, 18.041], [9.345, 7.642, 17.999], [9.275, 9.058, 16.357], [0.398, 8.868, 20.02], [9.155, 3.289, 21.826], [3.902, 8.867, 20.017], [3.179, 8.23, 14.706], [9.061, 10.338, 18.009], [3.906, 6.145, 19.818], [7.662, 2.016, 13.72], [0.402, 7.806, 16.055], [7.396, 8.866, 20.019], [9.147, 9.98, 20.303], [7.4, 6.147, 19.818], [9.148, 0.845, 21.776], [2.218, 5.032, 18.166], [0.429, 6.358, 17.658], [5.65, 9.983, 20.306], [7.407, 3.617, 20.01], [2.151, 3.286, 21.82], [0.431, 1.156, 17.716], [5.572, 10.292, 18.249], [4.337, 3.062, 13.456], [5.537, 4.909, 18.012], [0.403, 6.148, 19.817], [5.655, 4.733, 20.295], [5.651, 0.848, 21.782], [0.399, 7.39, 21.406], [0.522, 10.365, 16.197], [3.901, 7.391, 21.406], [3.53, 10.482, 15.795], [9.146, 8.535, 21.831], [5.619, 2.29, 18.35], [9.113, 3.918, 16.318], [3.383, 5.733, 15.939], [7.444, 6.88, 17.734], [0.401, 2.144, 21.4], [2.15, 6.091, 21.773], [3.905, 3.615, 20.008], [2.15, 0.844, 21.773], [0.398, 0.896, 19.817], [7.476, 8.419, 16.504], [7.398, 1.254, 17.752], [7.397, 7.391, 21.407], [2.707, 3.586, 14.373], [2.334, 3.96, 16.246], [2.15, 9.978, 20.301], [2.059, 9.048, 16.369], [3.955, 6.457, 17.807], [2.282, 10.288, 18.13], [9.289, 2.353, 17.672], [2.008, 2.283, 17.334], [8.002, 7.321, 14.135], [3.908, 0.896, 19.819], [2.15, 8.534, 21.829], [4.097, 0.918, 17.627], [9.107, 4.294, 13.382], [7.398, 0.897, 19.82], [0.403, 3.616, 20.006], [5.648, 8.538, 21.835], [2.154, 4.73, 20.295], [9.151, 6.093, 21.775], [5.653, 3.291, 21.821], [0.984, 4.09, 11.57], [6.532, 0.71, 16.129], [7.544, 3.666, 12.932], [10.149, 5.076, 12.202], [8.723, 0.022, 14.609], [3.965, 6.634, 14.551], [4.389, 3.055, 16.347], [0.456, 4.849, 16.19], [4.09, 6.076, 12.879], [6.807, 0.583, 14.448]]}, "structure_after_r2SCAN": {"cell_angstrom": [10.5, 10.5, 27.0], "elements": "O O Si O O O O O O Si Si O Si Si Si O O O Si O O O Si O O O Si Si O O Si O O O Si O Si O O Si O O O O O Si O Si O Si Si O O Si Si Si O O O O O Si O O O O Si Si O O O O Hf O O Hf Hf O O Hf O O O Hf O O O O O O O O O Hf O O O Hf Hf O O Hf O Hf O O Hf O Hf O Hf O O O Hf O Hf Hf O O O O O Hf Hf O Hf Hf Hf Hf O O O O O O Hf O O O O Hf O O O O Al Al O Al O O O Al", "tags": "0111101110000010111110111110000101101110001000100110001101101110110101012112212111112221121122221122211112222121211112222211211211111122112222221111111111", "positions_angstrom": [[4.499, 5.243, 7.989], [2.052, 2.65, 9.586], [5.908, 3.53, 16.853], [6.663, 7.283, 12.058], [4.63, 8.591, 11.721], [5.368, 9.921, 7.819], [9.494, 5.095, 17.828], [9.08, 0.263, 10.082], [0.239, 6.682, 9.761], [0.792, 3.009, 8.64], [7.914, 2.068, 6.365], [8.447, 5.785, 8.499], [2.76, 0.124, 5.625], [0.438, 2.083, 5.855], [9.11, 6.426, 9.818], [2.792, 8.955, 5.212], [5.838, 6.915, 14.933], [8.547, 7.996, 9.895], [0.857, 7.451, 11.075], [8.912, 5.437, 11.084], [10.703, 8.957, 11.062], [0.823, 3.657, 5.47], [5.142, 7.012, 11.647], [6.074, 1.296, 9.824], [8.319, 9.364, 12.087], [8.024, 2.633, 10.993], [9.446, 1.478, 13.814], [3.788, 9.513, 8.013], [1.086, 4.467, 7.921], [6.609, 2.054, 5.36], [2.963, 7.455, 6.042], [5.22, 6.443, 10.158], [4.731, 3.863, 5.735], [3.451, 2.612, 11.852], [4.747, 5.024, 9.537], [4.02, 1.155, 5.207], [2.442, 3.491, 10.935], [2.42, 7.779, 10.882], [6.713, 4.799, 13.794], [8.201, 5.135, 7.042], [9.337, 1.757, 5.612], [6.716, 5.608, 6.473], [9.991, 1.492, 12.244], [8.079, 3.522, 7.07], [2.84, 0.066, 7.244], [6.01, 0.874, 8.235], [5.971, 3.93, 9.574], [5.057, 2.26, 5.893], [9.622, 5.495, 6.272], [9.385, 1.726, 10.727], [6.438, 2.729, 10.523], [3.342, 8.028, 7.52], [1.396, 0.926, 5.165], [5.08, 5.308, 6.46], [3.221, 9.161, 11.047], [7.199, 6.17, 14.528], [7.493, 1.018, 7.556], [2.895, 10.187, 12.252], [7.444, 3.258, 16.406], [1.676, 6.366, 6.059], [3.422, 4.663, 10.338], [7.417, 8.376, 12.958], [10.03, 2.696, 9.612], [4.261, 6.503, 5.662], [3.489, 9.758, 9.589], [0.532, 6.649, 12.407], [0.707, 5.04, 6.409], [9.163, 9.26, 10.714], [0.707, 1.94, 7.437], [10.234, 2.328, 14.92], [5.08, 1.998, 7.506], [5.259, 1.217, 13.665], [9.417, 4.749, 20.023], [6.389, 9.459, 13.681], [6.043, 3.267, 12.008], [4.166, 2.162, 21.128], [7.666, 2.163, 21.13], [8.064, 5.716, 15.842], [5.915, 6.111, 21.503], [4.294, 9.919, 13.655], [2.556, 7.644, 17.522], [5.83, 7.494, 17.836], [9.615, 7.709, 17.785], [9.534, 9.087, 16.151], [0.662, 8.885, 19.747], [9.418, 3.307, 21.552], [4.165, 8.884, 19.744], [3.408, 8.244, 14.513], [9.314, 10.411, 17.752], [4.17, 6.163, 19.545], [7.871, 2.06, 13.618], [0.641, 7.816, 15.815], [7.66, 8.883, 19.745], [9.41, 9.997, 20.03], [7.664, 6.165, 19.545], [9.411, 0.863, 21.502], [2.457, 5.061, 17.908], [0.682, 6.388, 17.41], [5.913, 10.001, 20.033], [7.67, 3.634, 19.736], [2.415, 3.304, 21.546], [0.714, 1.218, 17.432], [5.844, 10.253, 18.003], [4.515, 3.084, 13.433], [5.744, 4.901, 17.705], [0.666, 6.165, 19.543], [5.918, 4.751, 20.021], [5.914, 0.866, 21.509], [0.662, 7.408, 21.133], [0.772, 10.388, 15.949], [4.164, 7.409, 21.133], [3.758, 10.493, 15.56], [9.41, 8.553, 21.557], [5.776, 2.332, 17.954], [9.378, 3.979, 15.964], [3.616, 5.755, 15.703], [7.722, 6.93, 17.51], [0.664, 2.161, 21.127], [2.413, 6.109, 21.499], [4.168, 3.633, 19.735], [2.414, 0.862, 21.5], [0.662, 0.914, 19.544], [7.734, 8.456, 16.262], [7.686, 1.343, 17.498], [7.66, 7.408, 21.134], [2.773, 3.634, 14.116], [2.548, 4.009, 15.989], [2.413, 9.996, 20.028], [2.288, 9.055, 16.131], [4.233, 6.491, 17.552], [2.532, 10.297, 17.874], [9.575, 2.416, 17.388], [2.341, 2.3, 17.051], [8.22, 7.329, 13.9], [4.171, 0.914, 19.546], [2.413, 8.552, 21.556], [4.395, 0.839, 17.371], [9.265, 4.325, 13.464], [7.661, 0.914, 19.546], [0.666, 3.634, 19.733], [5.911, 8.556, 21.562], [2.417, 4.748, 20.021], [9.414, 6.111, 21.501], [5.916, 3.309, 21.548], [1.109, 4.071, 11.599], [6.681, 0.78, 15.943], [7.712, 3.704, 12.826], [10.3, 5.068, 12.22], [8.899, 0.05, 14.479], [4.209, 6.678, 14.364], [4.755, 3.241, 15.754], [0.705, 4.905, 15.917], [4.331, 6.123, 12.717], [6.979, 0.608, 14.273]]}, "run_times": ["melt and quench of 2 cells with the learned potential PET-MAD, 64 runs (154 atoms): 1,910 to 7,190 s each on 4 vCPUs (AMD EPYC, Intel Xeon).", "r²SCAN relaxation, 128 runs (154 atoms): 103 to 840 s each on 16 vCPUs (AMD EPYC, Intel Xeon).", "HSE06 single point, 4 runs (154 atoms): 361 to 595 s each on 16 vCPUs (AMD EPYC)."]}